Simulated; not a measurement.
{"formula": "YPtSb", "space_group": "F-43m", "property": "an insulator's gap by self-consistent GW, with excitons in the screening", "method": {"name": "QSGW with the vertex, starting from the crystal as relaxed in r²SCAN", "program": "VASP 6.6.1; our DFT code", "as_run": ["QSGW with the vertex, by VASP on top of our DFT code's G₀W₀, on the structure that r²SCAN relaxed in our DFT code, without spin–orbit coupling or phonons. Starting from HSE06, the levels and orbitals are iterated in both G and the screening, first plainly and then with the attraction between electrons and holes in the screening."], "by_quantity": ["band gap, least direct gap: QSGW with the vertex"], "in_general": "Quasiparticle self-consistent GW, with a vertex that adds the attraction between electrons and holes to its screening, and so removes most of plain QSGW's excess. A like method missed measured gaps by 0.3 eV on average over 101 crystals (Großmann and colleagues, 2025). Spin–orbit coupling and phonons, which both narrow gaps, are left out. Our DFT code calculates the first step and VASP the further cycles. Our own scripts extrapolate the first step in plane waves and k-points, add the cycles' change, corrected for their coarse mesh, and interpolate onto denser bands."}, "notes": ["QSGW with the vertex, by VASP on top of our DFT code's G₀W₀, on the structure that r²SCAN relaxed in our DFT code, without spin–orbit coupling or phonons. Starting from HSE06, the levels and orbitals are iterated in both G and the screening, first plainly and then with the attraction between electrons and holes in the screening.", "The attraction between electrons and holes makes the electrons screen more strongly, and that is what narrows the gap."], "structure": {"cell": {"a": 6.585}, "sites": [["Y", "4a", 0, 0, 0], ["Pt", "4c", 0.25, 0.25, 0.25], ["Sb", "4b", 0.5, 0.5, 0.5]], "relaxed_in": "r²SCAN", "starting_structure": "a measured one from the Crystallography Open Database"}, "values": {"band_gap_by_QSGW_with_the_vertex_in_eV": 0.62, "least_direct_gap_by_QSGW_with_the_vertex_in_eV": 0.62}, "notes_on_the_results": {"notes": ["Band gap by QSGW with the vertex: 0.62 eV, direct, at Γ.", "Between the two edge states HSE06 gives a gap of 0.79 eV, one step of GW from it gives 0.72, QSGW gives 0.67 and QSGW with the vertex gives 0.62.", "Convergence: the first step is our DFT code's, extrapolated in its k-mesh and basis, with a remainder that is fitted to higher cutoffs in small cells. What the cycles add to it is VASP's, on 27 k-points with the screening cut off at 100 eV. A cutoff of 180 eV with more empty bands iterated, on a coarser mesh, changes what the cycles add by −0.01 eV, which is included. The vertex's step is from 27 k-points, with 12 filled bands and 30 empty ones. The numerical error is about ±0.11 eV, its largest part from the first step's extrapolations.", "Spin–orbit coupling narrows r²SCAN's gap by 0.20 eV, which isn't included."], "on_the_method": {"caveats": ["The vertex's step is from 27 k-points, with 12 filled bands and 30 empty ones. The numerical error is about ±0.11 eV, its largest part from the first step's extrapolations."], "uncertainty_of_the_calculation": {"band gap": "0.11 eV"}}}, "run_times": {"this_calculation": ["Our DFT code, G₀W₀@HSE06 quasiparticle energies with their ground state, 3 runs (3 atoms, 184 bands, 100 eV screening cutoff): from 11 s (2×2×2 k-mesh) to 69 s (6×6×6 k-mesh) on 4 vCPUs (Intel Xeon), summing to 1.8 min.", "Our DFT code, G₀W₀@HSE06 quasiparticle energies with their ground state, 3 runs (3 atoms, 2×2×2 k-mesh): from 6 s (704 bands, 260 eV screening cutoff) to 21 s (368 bands, 165 eV screening cutoff) on 16 vCPUs, summing to 44 s.", "Our DFT code, r²SCAN single point with band energies, 2 runs (3 atoms): 4 s (7×7×7 k-mesh, bands at 13 k-points) and 4 s (6×6×6 k-mesh, bands at 7 k-points) on 4 vCPUs (Intel Xeon).", "Our DFT code, r²SCAN+SOC single point with band energies, 2 runs (3 atoms, 6×6×6 k-mesh): 7 s (bands at 7 k-points) and 9 s (with a search for the band edges over many further k-points) on 4 vCPUs (Intel Xeon)."]}}